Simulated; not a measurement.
{"material": "amorphous As₅₀Te₄₀Se₁₀", "nominal_atomic_percent": {"As": 50.0, "Se": 10.0, "Te": 40.0}, "how_its_cells_were_made": "A learned potential (a NEP) cooled 6 melts of about 100 atoms (starting temperature 1200 K) at 0.7 K/ps, under 0.3 GPa, and another, PET-MAD, annealed them. VASP, in r²SCAN+rVV10 without spin, then relaxed each glass's atoms and volume at 0 K. The melts were cooled under a load, which was chosen to bring six trial glasses near their measured densities. So fast a quench leaves more disorder than a real glass has, and the composition may really crystallise or unmix.", "cell": "Number 4 of 6. One cell's values scatter about the glass's.", "atoms_in_the_cell": {"As": 50, "Se": 10, "Te": 40}, "structure": {"method": "A learned potential's quench, last relaxed in r²SCAN+rVV10 by our DFT code.", "cubic_cell_side_angstrom": 14.563, "positions_angstrom": {"As": [[8.9, 4.38, 13.18], [0.94, 0.63, 1.0], [5.12, 1.23, 8.63], [2.06, 11.27, 10.45], [9.65, 11.47, 1.31], [14.12, 6.29, 9.3], [5.77, 8.11, 5.27], [11.26, 9.18, 4.15], [13.26, 1.09, 12.25], [8.26, 4.05, 9.26], [1.95, 5.92, 8.68], [7.25, 13.09, 7.81], [9.07, 11.48, 13.46], [7.99, 10.48, 10.13], [2.93, 5.57, 12.23], [4.22, 4.12, 3.06], [4.34, 12.88, 4.34], [3.42, 7.43, 4.83], [9.01, 7.85, 0.52], [8.09, 13.5, 4.0], [5.05, 0.18, 5.76], [0.25, 7.75, 11.24], [9.16, 9.05, 12.91], [13.87, 4.2, 10.59], [9.13, 2.74, 11.26], [9.58, 5.21, 3.29], [0.51, 9.46, 4.03], [11.06, 0.26, 8.51], [13.53, 0.4, 8.3], [12.15, 2.29, 3.57], [8.6, 12.94, 9.88], [2.36, 4.19, 1.39], [11.61, 8.96, 12.46], [9.67, 6.76, 10.63], [10.36, 2.76, 6.26], [7.52, 10.63, 7.67], [6.88, 1.27, 14.03], [2.05, 13.02, 1.57], [7.8, 13.08, 1.6], [2.65, 7.4, 10.58], [12.71, 12.71, 4.23], [13.91, 14.0, 10.52], [7.34, 1.1, 11.61], [10.35, 5.73, 5.58], [3.07, 12.42, 13.92], [7.19, 4.89, 3.98], [3.06, 1.58, 5.35], [6.92, 6.09, 6.13], [9.73, 2.77, 3.81], [3.06, 5.01, 5.11]], "Se": [[6.88, 3.63, 14.29], [11.38, 7.74, 1.12], [11.3, 8.45, 10.11], [6.45, 11.76, 4.54], [10.62, 12.46, 8.63], [8.26, 9.59, 1.98], [10.67, 3.06, 14.14], [8.17, 2.64, 7.29], [10.79, 0.4, 6.04], [10.44, 5.1, 9.03]], "Te": [[5.6, 10.78, 11.24], [6.69, 1.2, 4.0], [11.87, 6.53, 13.52], [0.26, 7.21, 2.7], [4.91, 13.15, 8.98], [3.8, 9.81, 2.58], [10.83, 0.11, 11.79], [10.45, 11.49, 4.95], [9.59, 8.18, 6.02], [12.82, 3.57, 1.36], [2.68, 1.94, 7.95], [5.16, 2.41, 11.0], [2.19, 8.16, 0.85], [5.04, 11.03, 0.44], [1.98, 8.04, 7.02], [13.46, 10.89, 2.48], [13.23, 8.7, 5.91], [1.94, 13.91, 10.58], [1.96, 12.12, 6.02], [4.92, 4.57, 6.89], [2.99, 1.97, 14.5], [0.56, 6.13, 13.36], [12.95, 5.92, 5.12], [5.97, 6.3, 11.26], [0.64, 3.36, 3.12], [1.09, 14.48, 4.82], [14.2, 13.8, 13.81], [12.07, 14.48, 2.38], [5.58, 6.28, 2.39], [9.13, 0.6, 0.69], [5.14, 9.49, 7.48], [13.88, 11.72, 7.19], [14.27, 10.39, 9.66], [13.54, 3.05, 8.22], [11.45, 11.99, 12.44], [7.49, 7.5, 9.33], [5.56, 8.54, 13.05], [4.17, 14.48, 2.15], [1.84, 3.49, 11.02], [1.54, 10.48, 12.95]]}}, "density": {"method": "The volume that VASP's r²SCAN+rVV10 gave after the learned potential's quench.", "known_error": "It was about 4% under the measured density in 32 chalcogenide glasses and films.", "g_per_cm3": 5.18}, "thermal_conductivity": {"method": "Calculated by the harmonic theory of Allen and Feldman, in r²SCAN+rVV10 without spin, by our plane-wave PAW DFT code. That relaxed the cell's atoms again at its volume, to 0.003 eV/Å, and found its force constants by perturbation theory, at 300 eV and Γ. They were interpolated to 4×4×4 wavevectors, with the long-ranged forces of the Born charges. A mode's diffusivity sums its couplings to the others by the heat flux, and we gave that sum's delta function a Gaussian's standard deviation of 0.33 meV, which is four spacings of the lower half of the modes. The modes have Bose–Einstein statistics, and the structure is frozen at every temperature. Anharmonicity, the long free paths of sound waves, any electrons' heat and a film's interfaces are left out.", "known_error": "It usually reads low, and it failed its check on changes. For about 35 chalcogenide glasses and films at room temperature, it gave a median of about 0.75 of the measured value, and 0.6 to 1.15 for eight in ten. Most bulk selenides read about 0.7, as did Ge₂Sb₂Te₅, the best-measured film, while one laboratory's films and two Te-rich glasses mostly read high. It followed the changes among bulk Ge–Ga–Se glasses, but among like tellurides it did worse than assuming none. Other temperatures are unchecked, and many such glasses soften or crystallise below 600 K.", "at_300_k_w_per_m_k": 0.139, "along_x_y_and_z_at_300_k_w_per_m_k": [0.135, 0.138, 0.143], "by_temperature_w_per_m_k": {"100 K": 0.13, "150 K": 0.135, "200 K": 0.137, "250 K": 0.138, "300 K": 0.139, "400 K": 0.139, "500 K": 0.14, "600 K": 0.14}}, "dielectric_response": {"method": "Perturbation theory in r²SCAN+rVV10 by our DFT code, on one shifted k-point, with the ions' part from the harmonic modes at Γ. One soft mode can dominate that part in a cell.", "known_error": "These weren't checked against measurements, and defect levels in a quenched cell's gap can inflate them. In 99 chalcogenide cells the electronic constant was a median 6% above that of a method in VASP, and the static one 9%. In this cell, the program warned that the k-points may be too few for this response.", "electronic_dielectric_constant": 14.6, "static_dielectric_constant": 22.7, "mean_born_charges_e": {"As": 0.65, "Se": -1.55, "Te": -0.43}}, "run_times": ["r²SCAN+rVV10 relaxation, perturbation theory with a field and Allen–Feldman sums in our DFT code (100 atoms): 1,136 s on 16 vCPUs (AMD EPYC)."]}